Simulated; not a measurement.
{"formula": "SrGaO(BO3)", "space_group": "Pccn", "property": "core-level binding energy in X-ray photoemission", "of": {"line": "O 1s"}, "method": {"name": "HSE06 without the valence electrons' spin–orbit coupling, with a core electron taken out of one atom in a supercell of 112 atoms, and the valence electrons relaxed (ΔSCF)", "program": "dft", "known_error": "In our tests without moments, this calculation in HSE06 missed 25 measured lines of B to Ti by 0.45 eV on average, mostly on the low side."}, "notes": ["The hole leaves the supercell charged. The DFT code adds 0.60 eV for its periodic images, with the electrons' permittivity of 2.6 to 2.8 that it gives in r²SCAN.", "Counted from the valence band's top, an energy tells as much of that top as of the atom's charge, and a spectrum that is counted from the Fermi level would lie higher.", "The sites of O are numbered as the structure lists them, and a value without a site is the mean over its atoms.", "The energies are the calculation's own, with no measured line to set their scale. In the supercell, the DFT code's search for a lower state of the electrons was off. Satellites, vibrations and surfaces are left out.", "The remaining notes are on the crystal's structure and ground state.", "The gap in r²SCAN is typically 20 to 30% too narrow, by our tests."], "values": {"binding_energy_from_the_valence_band_top_eV": 527.31, "binding_energy_from_the_valence_band_top_by_site_eV": {"O1": 527.76, "O2": 527.62, "O3": 526.8, "O4": 527.04}, "counted_from": "the valence band's top"}, "structure": {"cell": {"a": 8.943, "b": 15.324, "c": 5.809}, "sites": [["Sr", "8e", 0.1171, 0.1489, 0.1121], ["Ga", "8e", 0.2387, 0.5512, 0.1292], ["B", "8e", 0.019, 0.6437, 0.8671], ["O", "8e", 0.0708, 0.6177, 0.0818], ["O", "8e", 0.0969, 0.6236, 0.6676], ["O", "8e", 0.1113, 0.1893, 0.6484], ["O", "8e", 0.2259, 0.0196, 0.8812]], "relaxed_in": "r²SCAN", "starting_structure": "a measured one from the Crystallography Open Database"}, "ground_state": {"method": "r²SCAN", "program": "dft", "energy_above_hull_meV_per_atom": 0, "magnetic_order": "none"}, "notes_on_the_results": {"notes": ["The same calculation in plain r²SCAN gives a mean of 528.80 eV. Part of that difference is the core's own, and alike in all of the element's crystals."]}, "run_times": {"this_property": ["HSE06 single point (56 atoms, 8 k-points): 96 s on 16 vCPUs (Intel Xeon).", "r²SCAN DFPT permittivity and Born charges with their ground state (56 atoms, 12 k-points, further k-points of its own for the field's response): 64 s on 16 vCPUs (AMD EPYC).", "pydefect, image-charge correction: 2 s on 4 vCPUs (AMD EPYC).", "HSE06 ΔSCF core-level binding energy from a ground state and a spin-polarised core-hole run, 4 runs (112 atoms, 4 k-points): 28 to 49 min each on 32 vCPUs, summing to 2.6 h.", "r²SCAN single point (56 atoms, 8 k-points): 39 s on 4 vCPUs (Intel Xeon).", "r²SCAN ΔSCF core-level binding energy from a ground state and a spin-polarised core-hole run, 4 runs (112 atoms, 4 k-points): 1.7 to 3.4 min each on 16 vCPUs, summing to 9.5 min.", "Together these used 88 vCPU-hours."]}}